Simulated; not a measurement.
{"formula": "La2Cu2Zn", "space_group": "C2/c", "property": "Bader charges", "method": {"name": "r²SCAN, with Bader's analysis of the density", "program": "our DFT code", "known_error": "In our tests on over 100 crystals, our DFT code's and VASP's mean charges of an element differed by 0.01 e in the median, and by about 0.3 e at most, in perchlorates, where our DFT code's match a calculation with all the electrons."}, "notes": ["A Bader charge is not an oxidation state: in a salt it's usually smaller, and in an alloy it also counts how the atoms share the space.", "Our own script averages the atoms' charges, and gives any maximum of the density on a bond between two like atoms of a non-metal or metalloid to those atoms.", "Electrons between the atoms, as in an electride, count as an atom's unless the density has a maximum there."], "values": {"mean_charges_e": {"La": 1.17, "Cu": -0.83, "Zn": -0.68}, "mean_basin_volumes_Å3": {"La": 24.3, "Cu": 19.7, "Zn": 22.0}}, "structure": {"cell": {"a": 9.689, "b": 5.703, "c": 8.201, "beta": 103.91}, "sites": [["La", "8f", 0.148, 0.1584, 0.1464], ["Cu", "8f", 0.1372, 0.3593, 0.5016], ["Zn", "4e", 0, 0.6447, 0.25]], "relaxed_in": "r²SCAN", "starting_structure": "a calculated one from the Alexandria database"}, "ground_state": {"method": "r²SCAN", "program": "our DFT code", "energy_above_hull_meV_per_atom": 43, "magnetic_order": "none"}, "notes_on_the_results": {"notes": ["The remaining notes are on the crystal's structure and ground state.", "Another structure of this formula, one from Alexandria in space group Immm, lies 12 meV per atom below the crystal."]}, "run_times": {"this_property": ["Our DFT code, r²SCAN single point with Bader charges (10 atoms, 405 k-points): 32 s on 16 vCPUs (Intel Xeon)."]}}